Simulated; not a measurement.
{"fragment": "CH3", "formula": "CH3", "covered_by": "O*, 9 in the cell, or 7.7 a nm²", "face": "CoSi(100)", "about": "Part of a network of reactions for the thermal atomic layer deposition of CoSi on itself. The slab was cut from the crystal at rev-vdW-DF2's lattice (a = 4.419 Å), and is 7.5 Å thick, with its lowest 50% of atoms held and Co and Si outermost. In rev-vdW-DF2 it had the lowest surface energy, by only 1 to 3%, of 29 endings of 6 low-index faces that aren't polar, each in its smallest cell, at chemical potentials midway between those of the film's equilibria with its two neighbouring solids. In rev-vdW-DF2's tests of this slab with Cl, CO and an adatom, a finer k-mesh than the energies' moved an energy of adsorption by up to 0.008 eV (0.5%), a wider cell (where the site was the same) by 0.005 eV (0.3%), and more held layers by 0.01 eV (0.7%), where the percentages are of those energies' mean size. The clean slab has no moment in rev-vdW-DF2, but r²SCAN+rVV10 has a magnetic state that is 20 meV an atom lower, which isn't used.", "method": "Plane-wave PAW DFT in our DFT code. rev-vdW-DF2 made the structures and vibrations, from starts that learned potentials proposed, and r²SCAN+rVV10, optB88-vdW and RPBE are single points on those structures. optB88-vdW is close kin to rev-vdW-DF2, so their agreement shows little. RPBE has no dispersion, so it binds large fragments too weakly, to the slab and to each other. A star marks what is adsorbed. Energies are electronic, with no zero-point energy unless they say so. PET-MAD ran with D3 dispersion. The slab is Co48Si48, with its lowest 48 atoms held, in a cell of 1.17 nm² by 22.5 Å, with a dipole correction. Its k-mesh is 2×2 shifted for structures and 3×3 for energies, which are extrapolated from a Gaussian smearing of 0.2 eV. Each energy had a search for lower electronic states. rev-vdW-DF2's also tested for a magnet, and the other methods have spin only where it found one. In a bond or a structure the slab's atoms are marked (s) and the layer's (l), and z is from the slab's highest atom under the layer alone. Atoms count as bonded within 1.22 times the sum of their covalent radii plus 0.1 Å, and hollows of different stacking aren't told apart. Wavenumbers are with the slab held still, so by the reduced mass the stretch of a bond to one of its atoms is too low, by up to about half where that atom is much the lighter. The layer is held still too, so the stretch of a heavy atom's bond to one of its light atoms can be several times too low. The layer's copies are spectators, and whatever the equation names is added to them. Every structure has that same count, which stay whole on the slab but are arranged anew, and its energy is taken against the layer alone, as its own search arranged it, which needn't be the lowest way. What is added can squeeze the spectators into the rest of a small cell, which can cost more than on a wide face at this coverage. Only a metal atom that is added, bare or in a complex, may bond to spectators, and not if one of its ligands is their like. Any other bond to one counts as another species, and so as another step. Whether such a layer would form, or last at a process's temperature, isn't tested here.", "the_layer_alone_in_rev-vdW-DF2": {"copies_by_their_bonds": {"O to 1 Co and 2 Si": 6, "O to 2 Co and 1 Si": 2, "O to 1 Co and 1 Si": 1}}, "known_errors": ["Against 9 binding energies of H, O and small molecules on Ru, Rh and Ir, derived from measurements, the mean absolute error was 0.33 eV (29% of the mean size) in rev-vdW-DF2, 0.49 (43%) in r²SCAN+rVV10, 0.33 (29%) in optB88-vdW and 0.29 (25%) in RPBE. In rev-vdW-DF2, all of them were too strong. RPBE's error is mostly that of NH₃ and two alkanes, which it binds too weakly or not at all. In rev-vdW-DF2, 7 differences between them of over 0.2 eV (0.61 on average) were 25% off, and 100% had the right sign. So rev-vdW-DF2 missed our pass mark (0.2 eV and 25%, with differences under 50% off and 85% right in sign). Trends between faces are barely tested. No measured case had a halogen, a precursor or a large ligand, or was on Mo or a compound.", "That check is of clean faces. Among spectators only two values were checked, water's binding among O on Ru and CO's barrier to burning among O on Rh (with 0.44 of a layer, against the measured 0.5), and the mean absolute error was 0.18 eV (20% of the mean size) in rev-vdW-DF2, 0.33 (37%) in r²SCAN+rVV10, 0.18 (21%) in optB88-vdW and 0.27 (30%) in RPBE. These are too few for a pass.", "A lower arrangement may exist. A fragment that is no step's reactant has seldom had such a start.", "Of 161 random states and tops on covered faces, a search twice as long from another seed found one lower by over 0.1 eV for 29 (18%), by 1.12 eV at most, and only a higher one for 25. It found one for 1 of the 2 that had none.", "In 14 random cases with no spin in the narrower cells, VASP's r²SCAN+rVV10 gave the saddles' heights over their two ends within 0.008 eV of this program's on average (1.0% of their mean size), and 0.04 eV at worst."], "search": "The learned potential PET-MAD relaxed 56 starts, and then 48 changes to the lowest. Some were set aside, as it bonded to a spectator (2 starts). Another learned potential relaxed the lowest again. DFT relaxed 4 of the proposed structures.", "reaction": "CH3(g) → CH3*", "its_energy_eV": {"covered": {"rev-vdW-DF2": -2.66, "r²SCAN+rVV10": -2.79, "optB88-vdW": -2.57, "RPBE": -2.11, "range": "0.68 eV, 27% of their mean size (0.22 eV without RPBE)", "signs": "agree"}, "clean": {"rev-vdW-DF2": -2.3, "r²SCAN+rVV10": -2.27, "optB88-vdW": -2.23, "RPBE": -1.78}}, "rise_from_the_clean_face_eV": {"rev-vdW-DF2": -0.36, "r²SCAN+rVV10": -0.52, "optB88-vdW": -0.33, "RPBE": -0.33, "range": "0.19 eV, 49% of their mean size (0.19 eV without RPBE)", "signs": "agree"}, "in_rev-vdW-DF2": {"bonded": "C to 1 Co and 1 Si", "bonded_on_the_clean_face": "C to 1 Co and 1 Si; H to 1 Co", "bonds_to_the_slab_Å": {"C1–Si(s)": [1.89], "C1–Co(s)": [2.34]}, "own_bonds_Å": {"C1–H2": 1.14, "C1–H3": 1.1, "C1–H4": 1.1}, "bader_charge_e": -0.58, "bader_charges_e": {"C1": -0.74, "H2": 0.02, "H3": 0.07, "H4": 0.07}, "work_function_eV": {"the_layer_alone": 5.6, "with_it": 5.33}, "moment_of_the_cell_μB": {"the_layer_alone": 1.07, "with_it": 1.22}, "wavenumbers_cm-1": "198 237 357 537 684 744 1274 1288 1391 2560 2972 3053", "to_the_nearest_spectators_Å": ["C1–O(l) 2.73", "C1–O(l) 3.04", "C1–O(l) 3.29"], "structure_Å": "C1 0.00 0.00 1.91; H2 -0.89 -0.64 1.58; H3 0.61 -0.70 2.50; H4 -0.46 0.79 2.52; Si(s) 1.03 0.77 0.52; Co(s) -0.65 -0.48 -0.29; O(l) 0.10 2.18 0.26; O(l) 2.52 1.43 1.01; O(l) 0.03 -3.25 1.37"}, "doubts": ["Some of these results are doubtful; see the notes after them."], "notes_on_the_results": {"doubts": ["CH3*, with the layer, moves an atom of the slab by about 1.78 Å, so it doesn't simply lie on the face as that was cut.", "CH3* has a moment, but r²SCAN+rVV10 would make the whole slab a magnet. So that method ran without spin, and its energy includes rev-vdW-DF2's change with spin, of -0.03 eV.", "The layer alone has a moment, but r²SCAN+rVV10 would make the whole slab a magnet. So that method ran without spin, and its energy includes rev-vdW-DF2's change with spin, of -0.02 eV."]}, "run_times": ["a search for a fragment's layers with the learned potential PET-MAD (124 atoms): 7,190 s on 16 vCPUs (AMD EPYC).", "anneals by molecular dynamics, and relaxations with a learned potential, and not DFT (105 atoms): 126 s on one shared H100.", "relaxations with a learned potential, and not DFT, 2 runs (105 to 109 atoms): 1 s each on one shared H100.", "rev-vdW-DF2 relaxation of a slab in our DFT code, 9 runs (105 to 109 atoms): 70 to 314 s each on 16 vCPUs (AMD EPYC, Intel Xeon).", "rev-vdW-DF2 single point on a slab in our DFT code, with a search for lower electronic states, 8 runs (105 to 109 atoms): 26 to 1,207 s each on 16 vCPUs (AMD EPYC, Intel Xeon).", "a search for a fragment's poses with the learned potential PET-MAD (100 atoms): 134 s on 16 vCPUs (AMD EPYC).", "a search for a fragment's poses among spectators with the learned potential PET-MAD (109 atoms): 422 s on 16 vCPUs (AMD EPYC).", "r²SCAN+rVV10 single point on a slab in our DFT code, with a search for lower electronic states, 3 runs (105 to 109 atoms): 163 to 300 s each on 16 vCPUs (AMD EPYC, Intel Xeon).", "optB88-vdW single point on a slab in our DFT code, with a search for lower electronic states, 3 runs (105 to 109 atoms): 462 to 1,365 s each on 32 vCPUs (AMD EPYC, Intel Xeon).", "RPBE single point on a slab in our DFT code, with a search for lower electronic states, 3 runs (105 to 109 atoms): 458 to 857 s each on 32 vCPUs (AMD EPYC, Intel Xeon).", "rev-vdW-DF2 force constants of an adsorbate by finite differences in our DFT code (109 atoms): 366 s on 16 vCPUs (AMD EPYC)."]}